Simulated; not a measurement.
{"molecule": "CrCpF", "what": "The cross section and rate for the ionisation of (cyclopentadienyl)fluorochromium by electrons, with its polarisability, in the gas", "formula": "C5H5CrF", "ligands": {"Cp": "cyclopentadienyl"}, "about": "Each species is calculated as one molecule in vacuum, in its lowest form found. Molecules are chosen to fill series, and some have never been made.", "series": ["The ions of MCpF, in the gas", "The ions of CrCpX, in the gas", "The ions of CrCp₂₋ₙFₙ, in the gas"], "method": {"structure": "The lowest form found of the neutral, a quintet, from starts that the learned potential OrbMol-v2 proposed. It was relaxed in ωB97X-D3(BJ), in PySCF.", "cross_section": "The binary-encounter-Bethe (BEB) model of Kim and Rudd (Phys. Rev. A 50, 3954), a formula with no fitted constant, on the binding and kinetic energies of Hartree–Fock orbitals from PySCF 2.15.1. Those are in def2-TZVP. The level with the largest share (69%) of the orbital that ωB97X-D3(BJ)'s ion lacks is moved to ωB97M-V's vertical ionisation energy, as is any that lies above that, and the others keep Hartree–Fock's energies, which are often too deep. The rates depend strongly on those levels, so they're rougher than the peak. It's the total over all the ions that a collision gives, but leaves out excitation followed by autoionisation. Orbitals of like energies are listed together. Atoms beyond Ne have that basis uncontracted, and SBKJC core potentials, after Huo and Kim (Chem. Phys. Lett. 319, 576). Ionisation from those cores is left out.", "on_G₀W₀'s_levels": "The same sum, on ωB97X-D3(BJ)'s orbitals in that basis, with their binding energies from PySCF's G₀W₀ (density-fitted, by analytic continuation), and with no level moved. Each estimates a band of the photoelectron spectrum, without spin–orbit coupling, though beyond about 20 eV a real band often breaks up into satellites. Levels that DFT puts deeper than 40 eV only keep DFT's energies, and are marked so. A level's make-up is Löwdin's, in the free atoms' orbitals. Each spin has levels of its own, which only roughly stand for the ion's multiplets.", "dipole_and_polarisability": "ωB97M-V without its VV10 term, in PySCF, with all electrons in x2c-TZVPPall and diffuse functions. The polarisability is the electronic part alone, from the dipole in small static fields."}, "checks_against_measurements": ["On 1 measured peak cross section of a transition metal's compound, BEB on Hartree–Fock's levels is off by 0.30 Å² (2.0%), but that is too few to judge. BEB on G₀W₀'s levels is off by 9.7%.", "The rates, and the cross sections away from the peak, aren't checked.", "On 23 measured first photoelectron bands of transition metals' compounds (mostly closed shells), G₀W₀ is off by a mean of 0.25 eV (2.6%) and at most 0.7 eV, which passes the limit of 5% that was set beforehand. Their deeper levels aren't checked.", "On 16 measured polarisabilities (of hydrides, halides, three metallocenes and OsO4), ωB97M-V is off by a mean of 0.31 Å³ (3.6%), which passes the limit of 6% that was set beforehand, as do its trends. It had no case like this one, so this counts as unchecked."], "doubts": ["Some of these results are doubtful; see the notes after them."], "vertical_ionisation_energy_eV": {"ωB97M-V": 7.36, "PBE0-D3(BJ)": 7.23, "r²SCAN-D4": 6.96, "B2GP-PLYP-D3(BJ)": 7.3, "CCSD(T)": 7.25}, "Hartree–Fock_orbitals_[binding_eV,kinetic_eV,electrons]": [[8.5, 49.0, 1, "moved to the ionisation energy"], [9.4, 30.4, 2], [9.4, 34.7, 1], [12.7, 124.7, 1], [13.3, 116.8, 1], [13.7, 131.8, 2], [14.6, 78.7, 2], [14.7, 38.1, 3], [14.8, 41.5, 1], [14.8, 46.4, 2], [15.2, 61.9, 1], [15.4, 34.9, 2], [15.4, 42.4, 1], [15.4, 53.1, 1], [15.7, 67.2, 1], [16.4, 88.7, 2], [19.7, 27.4, 2], [20.5, 36.0, 4], [26.6, 41.4, 4], [32.4, 38.5, 2], [39.3, 106.0, 2], [54.0, 82.4, 1], [55.7, 82.1, 2], [65.4, 84.0, 2], [66.6, 83.9, 1], [91.0, 45.2, 1], [99.8, 45.7, 1], [305.9, 435.9, 10], [712.2, 1013.4, 2]], "BEB_cross_section_Å²": {"8 eV": 0.0642, "10 eV": 0.408, "12 eV": 1.07, "15 eV": 2.05, "20 eV": 4.73, "30 eV": 9.06, "50 eV": 13.0, "70 eV": 14.1, "100 eV": 14.2, "200 eV": 11.8, "500 eV": 7.27, "1000 eV": 4.51}, "its_peak": {"eV": 84, "Å²": 14.3}, "BEB_rate_coefficient_for_Maxwellian_electrons_m³_per_s": {"kT = 2 eV": {"value": 5.6e-16, "with_the_methods'_highest_and_lowest_ionisation_energies": [5.6e-16, 6.4e-16]}, "kT = 3 eV": {"value": 3.4e-15, "with_the_methods'_highest_and_lowest_ionisation_energies": [3.4e-15, 3.7e-15]}, "kT = 5 eV": {"value": 1.9e-14, "with_the_methods'_highest_and_lowest_ionisation_energies": [1.9e-14, 2e-14]}, "kT = 10 eV": {"value": 9.4e-14, "with_the_methods'_highest_and_lowest_ionisation_energies": [9.4e-14, 9.6e-14]}}, "on_G₀W₀'s_levels": {"G₀W₀_levels_[binding_eV,kinetic_eV,electrons,make-up]": [[7.4, 99.8, 1, "54% C 2p, 38% Cr 3d"], [8.8, 109.0, 1, "63% Cr 3d"], [9.4, 34.5, 2, "90% C 2p"], [9.7, 72.2, 1, "55% C 2p, 32% Cr 3d"], [9.7, 130.8, 2, "84% Cr 3d"], [10.5, 83.8, 1, "44% C 2p, 41% Cr 3d"], [12.8, 80.2, 2, "94% F 2p"], [13.1, 83.3, 2, "80% F 2p"], [13.4, 79.9, 2, "76% F 2p"], [13.6, 37.6, 4, "78% C 2p"], [13.9, 31.5, 1, "83% C 2p"], [14.2, 37.0, 5, "70% C 2p, 21% H 1s"], [18.0, 27.0, 2, "56% C 2p, 29% H 1s"], [18.5, 36.7, 4, "48% C 2p, 25% C 2s"], [23.0, 42.3, 4, "55% C 2s, 29% C 2p"], [27.4, 39.2, 2, "63% C 2s, 24% C 2p"], [33.7, 107.5, 2, "93% F 2s"], [49.3, 82.3, 1, "100% Cr 3p", "DFT's"], [50.6, 82.0, 2, "98% Cr 3p", "DFT's"], [54.9, 83.5, 3, "99% Cr 3p", "DFT's"], [80.3, 45.1, 1, "98% Cr 3s", "DFT's"], [84.8, 45.6, 1, "98% Cr 3s", "DFT's"], [280.0, 435.4, 10, "99% C 1s", "DFT's"], [671.2, 1012.9, 2, "100% F 1s", "DFT's"]], "BEB_cross_section_Å²": {"8 eV": 0.0302, "10 eV": 0.3, "12 eV": 1.01, "15 eV": 2.52, "20 eV": 5.81, "30 eV": 10.8, "50 eV": 15.2, "70 eV": 16.4, "100 eV": 16.4, "200 eV": 13.6, "500 eV": 8.38, "1000 eV": 5.18}, "its_peak": {"eV": 83, "Å²": 16.6}, "BEB_rate_coefficient_for_Maxwellian_electrons_m³_per_s": {"kT = 2 eV": 5.4e-16, "kT = 3 eV": 3.7e-15, "kT = 5 eV": 2.2e-14, "kT = 10 eV": 1.1e-13}, "agreement": "Its first level, at 7.44 eV, is 1% above ωB97M-V's vertical ionisation energy. Its peak is 16% above that on Hartree–Fock's levels, and its rate at kT = 3 eV is 9% above theirs."}, "in_ωB97M-V": {"dipole_moment_D": 3.02, "mean_polarisability_Å³": 11.6}, "atoms_in_ωB97X-D3(BJ)_Å": "Cr 0.000 0.000 0.000; C 2.037 0.916 0.448; C 1.996 -0.397 1.020; C 1.908 -1.329 -0.033; C 1.830 -0.597 -1.248; C 1.972 0.785 -0.952; H 2.119 1.840 1.002; H 2.042 -0.626 2.075; H 1.853 -2.403 0.068; H 1.746 -1.025 -2.238; H 1.975 1.592 -1.670; F -1.583 0.388 0.818", "notes_on_the_results": {"doubts": ["In the reference determinant of B2GP-PLYP-D3(BJ), CrCpF⁺ at the neutral's structure is a mixture of spins (⟨S²⟩ is 4.11, against 3.75 for a pure quartet), which makes B2GP-PLYP-D3(BJ) less sure."]}, "run_times": ["ωB97X-D3(BJ) relaxations of a neutral species, with its vibrations, and its single points in four functionals and with spin–orbit coupling, and its ions at that structure, its Hartree–Fock orbitals and its dipole in small fields, in PySCF (12 atoms): 2,140 s on 8 vCPUs (AMD EPYC).", "ωB97X-D3(BJ) single points of a neutral and its cation, with the neutral's Hartree–Fock orbitals and G0W0 levels, in PySCF (12 atoms): 267 s on 4 vCPUs (AMD EPYC)."]}